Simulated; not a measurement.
{"formula": "Zr2Nb2Pt", "space_group": "I4/mmm", "property": "relaxed structure and formation energy", "method": {"name": "r²SCAN", "program": "dft", "known_error": "On alloys and other crystals with few anions or none in our tests, it missed measured formation enthalpies by 0.05 eV per atom and volumes by 1.5% on average. Its competing phases and elements may have used one too. Put on one zero, their energies agreed within 0.13 meV per atom in nine of ten, but about one magnetic run in fifty ended in another state."}, "notes": ["A learned potential took the relaxation's first steps, and DFT finished it. No distortion of lower symmetry was looked for, except any that an order of spins or orbitals brings, so the crystal may be unstable against one.", "The values with spin–orbit coupling rest on a further run, with no atom moved. All the others leave it out.", "The hull is built from a list of measured and predicted phases of these elements, in the same method. Most of those were relaxed by a learned potential and then loosely by DFT, which in a few left the potential's cell as it was.", "In our tests the cohesive energies of 22 transition metals missed by 0.4 eV per atom on average, and a compound carries its elements' errors in proportion.", "The states at the Fermi level are averaged over about 0.1 eV.", "The formation energy is relative to ω-Zr (lower in r²SCAN than its usual form), bcc Nb and fcc Pt.", "Our list of phases has no other structure of this formula, so none was compared."], "structure": {"cell": {"a": 3.382, "c": 16.636}, "sites": [["Zr", "4e", 0, 0, 0.4018], ["Nb", "4e", 0, 0, 0.2052], ["Pt", "2a", 0, 0, 0]], "relaxed_in": "r²SCAN", "before_relaxation": {"source": "a calculated one, made by putting other elements into a structure from the Materials Project or the Crystallography Open Database and relaxing it with the learned potential PET-OMat", "space_group": "I4/mmm", "cell": {"a": 3.4, "c": 16.605}, "sites": [["Zr", "4e", 0, 0, 0.402], ["Nb", "4e", 0, 0, 0.2052], ["Pt", "2a", 0, 0, 0]]}}, "values": {"formation_energy_eV_per_atom": -0.483, "energy_above_hull_meV_per_atom": 12, "cohesive_energy_eV_per_atom": 6.47, "band_gap_eV": 0.0, "states_at_fermi_level_per_eV_per_atom": 0.89, "unenhanced_sommerfeld_coefficient_mJ_per_K2_per_mol_of_atoms": 2.1, "density_g_per_cm3": 9.84, "volume_Å3_per_atom": 19.02, "magnetic_order": "none", "formation_energy_with_spin_orbit_eV_per_atom": -0.477, "band_gap_with_spin_orbit_eV": 0.0, "states_at_fermi_level_with_spin_orbit_per_eV_per_atom": 0.89, "dimensions_of_bonding": 3, "is_polar": false, "nearest_neighbours_Å": {"Nb–Nb": 2.82, "Zr–Pt": 2.9}, "neighbours": {"Zr": "4 Pt at 2.90 Å, 5 Nb (4 at 2.98 and 1 at 3.27 Å) and 5 Zr (1 at 3.27 and 4 at 3.38 Å)", "Nb": "8 Nb (4 at 2.82 and 4 at 3.38 Å), 5 Zr (4 at 2.98 and 1 at 3.27 Å) and 1 Pt at 3.41 Å", "Pt": "8 Zr at 2.90 Å, 4 Pt at 3.38 Å and 2 Nb at 3.41 Å"}, "lowest_mixture_of_other_formulas": [{"formula": "Zr2Pt", "space_group": "I4/mcm", "share_of_atoms": 0.6, "formation_energy_eV_per_atom": -0.825, "structure_is_by_analogy": true}, {"formula": "Nb", "share_of_atoms": 0.4}], "energy_above_that_mixture_meV_per_atom": 12}, "notes_on_the_results": {"notes": ["No lower state came from starting with parallel or opposed spins."]}, "run_times": {"relaxation_and_ground_state": ["The learned potential PET-MAD, first guess at the structure, which DFT may not use (5 atoms): 11 s on 4 vCPUs (AMD EPYC).", "r²SCAN single point, 16 runs: from 7 s (5 atoms, 100 k-points, spin-polarised) to 27 s (10 atoms, 256 k-points, spin-polarised, light settings) on 4 vCPUs (AMD EPYC), summing to 3.7 min.", "r²SCAN single point (10 atoms, 288 k-points, spin-polarised, light settings): 13 s on 16 vCPUs (AMD EPYC).", "r²SCAN relaxation (5 atoms, 512 k-points, 5 steps): 14 s on 4 vCPUs (AMD EPYC).", "r²SCAN relaxation (5 atoms, 1,125 k-points, 4 steps): 9 s on 16 vCPUs (AMD EPYC).", "r²SCAN single point with band energies (5 atoms, 512 k-points, bands at 218 k-points): 13 s on 4 vCPUs (AMD EPYC).", "r²SCAN single point with density of states (5 atoms, 243 k-points, 1,944-point k-mesh for the density of states): 11 s on 4 vCPUs (AMD EPYC).", "r²SCAN+SOC single point with density of states (5 atoms, 243 k-points, 1,944-point k-mesh for the density of states): 13 s on 16 vCPUs (AMD EPYC).", "Together these used 27 vCPU-minutes."]}}